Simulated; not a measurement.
{"formula": "CsPBr3", "space_group": "P-1", "property": "orbital make-up of the electronic states", "method": {"name": "r²SCAN+rVV10, with Löwdin's projections of the states", "program": "our DFT code", "known_error": "In our tests on 61 crystals, our DFT code and VASP agreed within 0.05 eV on a centre and 1 point on a share nine times in ten, but another choice of orbitals often changes a share by 10 to 60% of itself, and typically moves a centre by 0.1 eV, or by 0.3 for an early metal's d and 0.7 for a metal's p."}, "notes": ["Our DFT code projects the states on free atoms' orbitals, made orthogonal by Löwdin's method, and our own script averages over energy, so counts and shares are approximate.", "A shell's centre is the mean energy of the middle 80% of its filled states, over all its element's atoms, and its marks are the means around their 10% and 90% points. Its count includes its share of the bonds, so a formally empty shell has one too.", "Energies are from the valence-band top, and states are counted down to −17 eV. A shell may have gaps between its marks, so its centre is a mean and needn't be a level. Weight in a distant band can pull a mark far out, and the centre too.", "The shares of the highest filled and the lowest empty state are means over any states that are degenerate with them. Those within 0.3 eV can differ, since a flatter band nearby can outweigh that state.", "The rest of the states lies in shells that aren't named, such as most elements' outer s, or in no orbital, as between the atoms. Most metals' empty p shells aren't projected on, so their neighbours' counts and shares take in part of that weight.", "The empty d shell of Cs isn't projected on, so the other atoms' shares take in part of that weight.", "These states are calculated without spin–orbit coupling, which would split Br 4p and Cs 5p.", "The remaining notes are on the crystal's structure and ground state.", "The gap of a halide in r²SCAN+rVV10 is typically 25 to 35% too narrow, by our tests."], "caution": "The crystal's structure or ground state is in some doubt; see the notes after the results.", "values": {"filled_shells": {"Cs 5p": {"electrons_per_atom": 6.0, "centre_eV": -7.17, "lower_mark_eV": -7.3, "upper_mark_eV": -7.0}, "P 3p": {"electrons_per_atom": 2.9, "centre_eV": null, "lower_mark_eV": null, "upper_mark_eV": -1.1}, "Br 4p": {"electrons_per_atom": 5.4, "centre_eV": -2.3, "lower_mark_eV": -5.4, "upper_mark_eV": -0.6}}, "shares_within_0.3_eV_of_the_valence_band_top_percent": {"Br 4p": 76, "P 3p": 16, "the rest": 7}, "shares_within_0.3_eV_of_the_conduction_band_bottom_percent": {"P 3p": 53, "Br 4p": 34, "the rest": 12}, "shares_of_the_highest_filled_state_percent": {"Br 4p": 76, "P 3p": 17, "the rest": 7}, "shares_of_the_lowest_empty_state_percent": {"P 3p": 56, "Br 4p": 33, "the rest": 11}}, "structure": {"cell": {"a": 6.193, "b": 6.975, "c": 8.699, "alpha": 68.42, "beta": 91.19, "gamma": 89.93}, "sites": [["Cs", "2i", 0.256, 0.1723, 0.1494], ["P", "2i", 0.1821, 0.5106, 0.4909], ["Br", "2i", 0.2283, 0.1635, 0.6096], ["Br", "2i", 0.2293, 0.6056, 0.7117], ["Br", "2i", 0.2519, 0.7235, 1.0515]], "relaxed_in": "r²SCAN+rVV10", "starting_structure": "a calculated one from the Alexandria database"}, "ground_state": {"method": "r²SCAN+rVV10", "program": "our DFT code", "energy_above_hull_meV_per_atom": 78, "magnetic_order": "none"}, "notes_on_the_results": {"notes": ["Part of P 3p lies far down, among the s bands, which pull its lower mark down to −12.3 eV, and can pull its centre too, which comes out at −4.64 eV, so neither is given as a value.", "The highest energy at which Cs 5p holds most of the states is −6.97 eV, and the next band begins 1.05 eV above that.", "The remaining notes are on the crystal's structure and ground state.", "The crystal's relaxation moved far from the starting structure."]}, "run_times": {"this_property": ["Our DFT code, r²SCAN+rVV10 single point with density of states (10 atoms, 48 k-points, 567-point k-mesh for the density of states): 38 s on 16 vCPUs (Intel Xeon)."]}}